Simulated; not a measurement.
{"formula": "Ca4Te3I2", "space_group": "C2/m", "property": "electric field gradients and quadrupole couplings", "method": {"name": "r²SCAN+rVV10", "program": "dft", "known_error": "In our tests on 74 crystals, 83 quadrupole couplings of various elements lay typically 10% from the measured ones, and within 25% four times in five, though small ones can be far off."}, "notes": ["The gradients are for atoms at rest. Vzz is the tensor's principal value of largest size. A coupling is the size of eQVzz/h, for the isotope's tabulated quadrupole moment Q (Stone, IAEA, INDC(NDS)-0833, 2021). A site's number counts its element's sites in the structure's order.", "Spin–orbit coupling is left out, which can move the gradients at and beside Te and I. In our tests it moved some heavy elements' by next to nothing, and Bi's in Bi₂Se₃ by over half.", "The remaining notes are on the crystal's structure and ground state.", "The gap in r²SCAN+rVV10 is typically 20 to 30% too narrow, by our tests.", "With spin–orbit coupling a gap in r²SCAN+rVV10 is usually too narrow, so it needn't be nearer the real one than the gap without."], "values": {"sites": {"Ca1": {"Vzz_1e21_V_per_m2": 0.84, "asymmetry": 0.31, "isotope": "43Ca", "quadrupole_coupling_size_MHz": 0.827, "highest_NQR_line_MHz": 0.175}, "Ca2": {"Vzz_1e21_V_per_m2": 0.7, "asymmetry": 0.01, "isotope": "43Ca", "quadrupole_coupling_size_MHz": 0.686, "highest_NQR_line_MHz": 0.147}, "Te1": {"Vzz_1e21_V_per_m2": 0.77, "asymmetry": 0.1}, "Te2": {"Vzz_1e21_V_per_m2": -2.61, "asymmetry": 0.02}, "I": {"Vzz_1e21_V_per_m2": 8.28, "asymmetry": 0.19, "Vzz_axis": "towards a neighbouring Ca", "isotope": "127I", "quadrupole_coupling_size_MHz": 138, "highest_NQR_line_MHz": 41.0}}}, "structure": {"cell": {"a": 14.874, "b": 4.466, "c": 11.043, "beta": 119.68}, "sites": [["Ca", "4i", 0.2057, 0, 0.2904], ["Ca", "4i", 0.3936, 0, 0.0941], ["Te", "2a", 0, 0, 0], ["Te", "4i", 0.195, 0, 0.7964], ["I", "4i", 0.3944, 0, 0.6043]], "relaxed_in": "r²SCAN+rVV10", "starting_structure": "a calculated one from the Alexandria database"}, "ground_state": {"method": "r²SCAN+rVV10", "program": "dft", "energy_above_hull_meV_per_atom": 44, "magnetic_order": "none"}, "notes_on_the_results": {"notes": ["By Löwdin's projections, I's p orbital along the axis of Vzz holds 1.78 electrons, and the two across it 1.82 each on average. These counts move charge from anions to cations, so they compare only between sites with like neighbours, and to about 0.03 electron. In our tests an imbalance of under 0.2 electron followed the gradient poorly."]}, "run_times": {"this_property": ["r²SCAN+rVV10 single point with electric field gradients (9 atoms, 120 k-points): 44 s on 4 vCPUs (Intel Xeon).", "r²SCAN+rVV10 single point (9 atoms, 120 k-points): 56 s on 4 vCPUs (Intel Xeon).", "Together these used 6.7 vCPU-minutes."]}}